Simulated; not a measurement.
{"formula": "Rb4Ce3HfSe8", "space_group": "R-3m", "property": "magnetic ground state among collinear orders", "method": {"name": "r²SCAN+rVV10", "program": "dft", "known_error": "On compounds of Ce, Yb and the actinides in our tests, it told rightly whether a magnet has a net moment or is an antiferromagnet in 29 of 41, and gave moments to 30 of 43 that have no magnetic order. Its competing phases and elements may have used any of our builds. Put on one zero, their energies agreed within 0.13 meV per atom in nine of ten, but about one magnetic run in fifty ended in another state."}, "notes": ["The moments are spins alone, and a site's is that within a sphere whose radius is about 0.4 of its atom's shortest bond.", "The values with spin–orbit coupling rest on a further run, with no atom moved and the spins started along c. All the others leave it out. A small change in Ce's spin doesn't show that the coupling matters little.", "The polarisation is averaged over about 0.1 eV.", "r²SCAN leaves the 4f electron of trivalent Ce at the Fermi level, which can make an insulator a metal. A partly filled 4f shell has several states in r²SCAN, and a calculation can end in one that is up to 0.1 eV per atom above the lowest.", "r²SCAN+rVV10 can give a metal moments that are too large, or that the real one lacks, and can choose the wrong order.", "The moment on Ce is the spin alone, without the orbital moment, which opposes the spin and is usually larger."], "caution": "Some of these results are doubtful; see the notes after them.", "structure": {"cell": {"a": 8.531, "c": 23.717}, "sites": [["Rb", "3a", 0, 0, 0], ["Rb", "9e", 0.5, 0, 0], ["Ce", "9d", 0.5, 0, 0.5], ["Hf", "3b", 0, 0, 0.5], ["Se", "6c", 0, 0, 0.2365], ["Se", "18h", 0.1538, 0.8462, 0.5656]], "relaxed_in": "r²SCAN+rVV10", "starting_structure": "a calculated one from the Alexandria database"}, "values": {"magnetic_order": "ferromagnetic", "kind_of_order_is_decided_in_this_method": false, "net_moment_μB_per_formula_unit": 3.86, "magnetisation_T": 0.09, "site_moments_μB": {"Ce": 1.07, "Hf": 0.19}, "spin_polarisation_at_fermi_level_percent": 76, "with_spin_orbit": {"sizes_of_spin_moments_μB": {"Ce": 1.06, "Hf": 0.18}, "net_spin_moment_μB_per_formula_unit": 3.83}, "without_it_on_the_same_k_points": {"sizes_of_spin_moments_μB": {"Ce": 1.08, "Hf": 0.19}, "net_spin_moment_μB_per_formula_unit": 3.88}, "list_of_orders": [{"order": "parallel spins", "energy_meV_per_magnetic_atom": 0}, {"order": "spins opposed in none of the Ce–Ce pairs at 4.27 Å and all at 8.28 Å", "energy_meV_per_magnetic_atom": 2.4}, {"order": "spins opposed in 2/3 of the Ce–Ce pairs at 4.27 Å and 2/3 at 8.28 Å (0.1 μB on Hf)", "energy_meV_per_magnetic_atom": 7.2}, {"order": "no moments", "energy_meV_per_magnetic_atom": 605}]}, "ground_state": {"method": "r²SCAN+rVV10", "program": "dft", "energy_above_hull_meV_per_atom": 46}, "notes_on_the_results": {"notes": ["By their coarse meshes of k-points, the list's energies can be several meV off.", "The magnetic order is undecided, since the lowest states are too close to rank with confidence. One of them has opposed spins and no net moment, and the values are for another.", "This is the lowest state found from 11 collinear starts. The list's distances and energies, per Ce, are from rougher runs with fewer k-points, on the structure relaxed from parallel spins. With the full k-points, and relaxed only where that promised a gain, the best other state lies 0.7 meV per Ce higher.", "It isn't a half-metal: the minority spin has a gap of 2.28 eV, but the Fermi level lies 0.14 eV above it."]}}